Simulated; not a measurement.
{"material": "amorphous Sr₀.₇Mg₀.₃O₁ on GaN", "family": "amorphous insulators on GaN and silicon carbide", "design": {"channel": "GaN", "host": "Sr", "guest": "Mg", "share": 0.3, "nitrogen": 0}, "what": "one periodic stack of amorphous Sr₀.₇Mg₀.₃O₁ and GaN(0001), with two interfaces", "formula": "Ga120Mg17Sr40H18N120O66", "method": "Quenched from the melt with the learned potential PET-MAD, and partly relaxed in r²SCAN with the channel's inner planes held. The barriers use this stack's line-up, HSE06 edges for the channel, and dielectric-dependent PBE0 edges for the vibrating glass. The channel is two mirrored halves, whose backs are capped with hydrogen and face each other across a gap.", "check_against_measurements": {"summary": "Barriers for holes were compared with 18 photoemission values from three groups, mostly of simple oxides on GaN. A change of insulator within one group's values was 0.63 eV off, against 1.03 eV for predicting no change, but among the metal oxides alone it was hardly better than predicting no change. Barriers for electrons failed the same check (1.6 eV off, no better than no change), and oxynitrides, the interface's own dipole and the other properties are unchecked.", "properties": {"barrier for holes": {"bar": "missed, with an error in a change of 0.63 eV, where 0.5 was allowed and predicting no change gives 1.03", "least_change_taken_as_resolved": "0.65 eV"}}, "failed": {"barrier for electrons": "an error in a change of 1.63 eV, against a bar of 0.50 and 1.60 for predicting no change"}}, "known_limit": "Against 12 measured cases on GaN and SiC, ten of this method's conduction edges were within about 0.8 eV, as often high as low. MgO's was about 3 eV too low, and that of an oxide of Al and Ti 1.5 eV too high. So a change in the barrier for electrons between insulators was no better than predicting none.", "caveats": ["By our own rule, a cell is partly crystallised if its cations' strongest Bragg peak is over half a perfect crystal's. Glassy ones have 0.15 to 0.4 of it, and some lie between.", "The hybrid's gaps of these glasses can miss those of real films by about 2 eV either way. Silica's is 9.9 eV against a measured 8.9 (Afanas'ev and Stesmans, 2000), and MgO's barriers on GaN are 2.3 eV for holes and 0.1 for electrons, against a measured 1.2 and 2.8 (Supardan and colleagues, 2019)."], "quench_ps": 13.8, "partly_crystallised": false, "strongest_bragg_peak_of_the_cations": 0.295, "barriers_ev": {"electrons": 0.782, "holes": 0.696}, "r2scan_gap_at_one_k_point_ev": 1.816, "largest_force_left_ev_angstrom": 0.065, "structure_from_learned_potential": {"lattice_angstrom": [[9.567, 5.524, 0.0], [-9.567, 5.524, 0.0], [0.0, 0.0, 53.224]], "sites_fractional": [["Ga", 0.994, 0.497, 0.529], ["Ga", 0.1663, 0.8343, 0.528], ["Ga", 0.0032, 0.0006, 0.5264], ["Ga", 0.1665, 0.3341, 0.5265], ["Ga", 0.3288, 0.6637, 0.5286], ["Ga", 0.3309, 0.1679, 0.5277], ["Ga", 0.4963, 0.4989, 0.5265], ["Ga", 0.6637, 0.8279, 0.5258], ["Ga", 0.4983, 0.9966, 0.5276], ["Ga", 0.6643, 0.3331, 0.5299], ["Ga", 0.8334, 0.6664, 0.527], ["Ga", 0.8316, 0.1657, 0.5205], ["N", 0.1624, 0.6635, 0.516], ["N", 0.334, 0.0011, 0.5157], ["N", 0.1664, 0.1674, 0.5144], ["N", 0.3304, 0.5005, 0.5145], ["N", 0.4972, 0.8307, 0.5153], ["N", 0.4999, 0.3325, 0.5155], ["N", 0.6661, 0.6638, 0.5145], ["N", 0.8319, 0.9981, 0.5147], ["N", 0.6646, 0.1669, 0.5154], ["N", 0.8287, 0.4964, 0.5157], ["N", 0.9996, 0.833, 0.5146], ["N", 0.9981, 0.3338, 0.5149], ["Ga", 0.1664, 0.6664, 0.4792], ["Ga", 0.3329, 0.0001, 0.4789], ["Ga", 0.1673, 0.1669, 0.4782], ["Ga", 0.3335, 0.5009, 0.4783], ["Ga", 0.4988, 0.8325, 0.4786], ["Ga", 0.5002, 0.3331, 0.4789], ["Ga", 0.6667, 0.6656, 0.4781], ["Ga", 0.8334, 0.9981, 0.4775], ["Ga", 0.6642, 0.1671, 0.478], ["Ga", 0.8325, 0.4991, 0.479], ["Ga", 0.0003, 0.8328, 0.4783], ["Ga", 0.002, 0.3359, 0.4777], ["N", 0.0, 0.5, 0.4663], ["N", 0.1667, 0.8333, 0.4663], ["N", 0.0, 0.0, 0.4663], ["N", 0.1667, 0.3333, 0.4663], ["N", 0.3333, 0.6667, 0.4663], ["N", 0.3333, 0.1667, 0.4663], ["N", 0.5, 0.5, 0.4663], ["N", 0.6667, 0.8333, 0.4663], ["N", 0.5, 0.0, 0.4663], ["N", 0.6667, 0.3333, 0.4663], ["N", 0.8333, 0.6667, 0.4663], ["N", 0.8333, 0.1667, 0.4663], ["Ga", 0.0, 0.5, 0.4296], ["Ga", 0.1667, 0.8333, 0.4296], ["Ga", 0.0, 0.0, 0.4296], ["Ga", 0.1667, 0.3333, 0.4296], ["Ga", 0.3333, 0.6667, 0.4296], ["Ga", 0.3333, 0.1667, 0.4296], ["Ga", 0.5, 0.5, 0.4296], ["Ga", 0.6667, 0.8333, 0.4296], ["Ga", 0.5, 0.0, 0.4296], ["Ga", 0.6667, 0.3333, 0.4296], ["Ga", 0.8333, 0.6667, 0.4296], ["Ga", 0.8333, 0.1667, 0.4296], ["N", 0.1667, 0.6667, 0.4175], ["N", 0.3333, 1.0, 0.4175], ["N", 0.1667, 0.1667, 0.4175], ["N", 0.3333, 0.5, 0.4175], ["N", 0.5, 0.8333, 0.4175], ["N", 0.5, 0.3333, 0.4175], ["N", 0.6667, 0.6667, 0.4175], ["N", 0.8333, 1.0, 0.4175], ["N", 0.6667, 0.1667, 0.4175], ["N", 0.8333, 0.5, 0.4175], ["N", 0.0, 0.8333, 0.4175], ["N", 1.0, 0.3333, 0.4175], ["Ga", 0.1667, 0.6667, 0.3808], ["Ga", 0.3333, 1.0, 0.3808], ["Ga", 0.1667, 0.1667, 0.3808], ["Ga", 0.3333, 0.5, 0.3808], ["Ga", 0.5, 0.8333, 0.3808], ["Ga", 0.5, 0.3333, 0.3808], ["Ga", 0.6667, 0.6667, 0.3808], ["Ga", 0.8333, 1.0, 0.3808], ["Ga", 0.6667, 0.1667, 0.3808], ["Ga", 0.8333, 0.5, 0.3808], ["Ga", 0.0, 0.8333, 0.3808], ["Ga", 1.0, 0.3333, 0.3808], ["N", 0.0, 0.5, 0.3687], ["N", 0.1667, 0.8333, 0.3687], ["N", 0.0, 0.0, 0.3687], ["N", 0.1667, 0.3333, 0.3687], ["N", 0.3333, 0.6667, 0.3687], ["N", 0.3333, 0.1667, 0.3687], ["N", 0.5, 0.5, 0.3687], ["N", 0.6667, 0.8333, 0.3687], ["N", 0.5, 0.0, 0.3687], ["N", 0.6667, 0.3333, 0.3687], ["N", 0.8333, 0.6667, 0.3687], ["N", 0.8333, 0.1667, 0.3687], ["Ga", 0.0, 0.5, 0.332], ["Ga", 0.1667, 0.8333, 0.332], ["Ga", 0.0, 0.0, 0.332], ["Ga", 0.1667, 0.3333, 0.332], ["Ga", 0.3333, 0.6667, 0.332], ["Ga", 0.3333, 0.1667, 0.332], ["Ga", 0.5, 0.5, 0.332], ["Ga", 0.6667, 0.8333, 0.332], ["Ga", 0.5, 0.0, 0.332], ["Ga", 0.6667, 0.3333, 0.332], ["Ga", 0.8333, 0.6667, 0.332], ["Ga", 0.8333, 0.1667, 0.332], ["N", 0.1667, 0.6667, 0.3199], ["N", 0.3333, 1.0, 0.3199], ["N", 0.1667, 0.1667, 0.3199], ["N", 0.3333, 0.5, 0.3199], ["N", 0.5, 0.8333, 0.3199], ["N", 0.5, 0.3333, 0.3199], ["N", 0.6667, 0.6667, 0.3199], ["N", 0.8333, 1.0, 0.3199], ["N", 0.6667, 0.1667, 0.3199], ["N", 0.8333, 0.5, 0.3199], ["N", 0.0, 0.8333, 0.3199], ["N", 1.0, 0.3333, 0.3199], ["H", 0.3333, 1.0, 0.3008], ["H", 0.1667, 0.1667, 0.3008], ["H", 0.3333, 0.5, 0.3008], ["H", 0.5, 0.8333, 0.3008], ["H", 0.6667, 0.6667, 0.3008], ["H", 0.6667, 0.1667, 0.3008], ["H", 0.8333, 0.5, 0.3008], ["H", 0.0, 0.8333, 0.3008], ["H", 1.0, 0.3333, 0.3008], ["Ga", 0.9874, 0.4816, 0.9979], ["Ga", 0.1657, 0.8308, 0.0079], ["Ga", 0.9962, 0.0066, 0.9972], ["Ga", 0.1817, 0.3322, 0.9983], ["Ga", 0.3303, 0.6709, 0.9995], ["Ga", 0.3267, 0.1495, 0.9972], ["Ga", 0.5005, 0.4974, 0.008], ["Ga", 0.6597, 0.8223, 0.9964], ["Ga", 0.5156, 0.9978, 0.9978], ["Ga", 0.666, 0.3404, 0.998], ["Ga", 0.8477, 0.6634, 0.9984], ["Ga", 0.8356, 0.1705, 0.004], ["N", 0.155, 0.6555, 0.012], ["N", 0.3427, 0.9934, 0.0121], ["N", 0.1678, 0.1608, 0.0113], ["N", 0.336, 0.5062, 0.0127], ["N", 0.5017, 0.829, 0.012], ["N", 0.4907, 0.3229, 0.0118], ["N", 0.6755, 0.6636, 0.0112], ["N", 0.8242, 0.9942, 0.0109], ["N", 0.669, 0.174, 0.0116], ["N", 0.8329, 0.4952, 0.0127], ["N", 0.0011, 0.8411, 0.012], ["N", 0.0112, 0.3287, 0.0123], ["Ga", 0.1648, 0.6625, 0.0492], ["Ga", 0.3373, 0.0019, 0.0491], ["Ga", 0.1667, 0.1657, 0.0478], ["Ga", 0.3312, 0.5006, 0.0495], ["Ga", 0.5008, 0.8332, 0.0482], ["Ga", 0.499, 0.3292, 0.049], ["Ga", 0.6705, 0.6694, 0.0488], ["Ga", 0.832, 0.9981, 0.0483], ["Ga", 0.6661, 0.1678, 0.0487], ["Ga", 0.8334, 0.4992, 0.0485], ["Ga", 0.9978, 0.8348, 0.0491], ["Ga", 0.0025, 0.3338, 0.0489], ["N", 0.0, 0.5, 0.0608], ["N", 0.1667, 0.8333, 0.0608], ["N", 0.0, 0.0, 0.0608], ["N", 0.1667, 0.3333, 0.0608], ["N", 0.3333, 0.6667, 0.0608], ["N", 0.3333, 0.1667, 0.0608], ["N", 0.5, 0.5, 0.0608], ["N", 0.6667, 0.8333, 0.0608], ["N", 0.5, 0.0, 0.0608], ["N", 0.6667, 0.3333, 0.0608], ["N", 0.8333, 0.6667, 0.0608], ["N", 0.8333, 0.1667, 0.0608], ["Ga", 0.0, 0.5, 0.0976], ["Ga", 0.1667, 0.8333, 0.0976], ["Ga", 0.0, 0.0, 0.0976], ["Ga", 0.1667, 0.3333, 0.0976], ["Ga", 0.3333, 0.6667, 0.0976], ["Ga", 0.3333, 0.1667, 0.0976], ["Ga", 0.5, 0.5, 0.0976], ["Ga", 0.6667, 0.8333, 0.0976], ["Ga", 0.5, 0.0, 0.0976], ["Ga", 0.6667, 0.3333, 0.0976], ["Ga", 0.8333, 0.6667, 0.0976], ["Ga", 0.8333, 0.1667, 0.0976], ["N", 0.1667, 0.6667, 0.1096], ["N", 0.3333, 1.0, 0.1096], ["N", 0.1667, 0.1667, 0.1096], ["N", 0.3333, 0.5, 0.1096], ["N", 0.5, 0.8333, 0.1096], ["N", 0.5, 0.3333, 0.1096], ["N", 0.6667, 0.6667, 0.1096], ["N", 0.8333, 1.0, 0.1096], ["N", 0.6667, 0.1667, 0.1096], ["N", 0.8333, 0.5, 0.1096], ["N", 0.0, 0.8333, 0.1096], ["N", 1.0, 0.3333, 0.1096], ["Ga", 0.1667, 0.6667, 0.1464], ["Ga", 0.3333, 1.0, 0.1464], ["Ga", 0.1667, 0.1667, 0.1464], ["Ga", 0.3333, 0.5, 0.1464], ["Ga", 0.5, 0.8333, 0.1464], ["Ga", 0.5, 0.3333, 0.1464], ["Ga", 0.6667, 0.6667, 0.1464], ["Ga", 0.8333, 1.0, 0.1464], ["Ga", 0.6667, 0.1667, 0.1464], ["Ga", 0.8333, 0.5, 0.1464], ["Ga", 0.0, 0.8333, 0.1464], ["Ga", 1.0, 0.3333, 0.1464], ["N", 0.0, 0.5, 0.1584], ["N", 0.1667, 0.8333, 0.1584], ["N", 0.0, 0.0, 0.1584], ["N", 0.1667, 0.3333, 0.1584], ["N", 0.3333, 0.6667, 0.1584], ["N", 0.3333, 0.1667, 0.1584], ["N", 0.5, 0.5, 0.1584], ["N", 0.6667, 0.8333, 0.1584], ["N", 0.5, 0.0, 0.1584], ["N", 0.6667, 0.3333, 0.1584], ["N", 0.8333, 0.6667, 0.1584], ["N", 0.8333, 0.1667, 0.1584], ["Ga", 0.0, 0.5, 0.1952], ["Ga", 0.1667, 0.8333, 0.1952], ["Ga", 0.0, 0.0, 0.1952], ["Ga", 0.1667, 0.3333, 0.1952], ["Ga", 0.3333, 0.6667, 0.1952], ["Ga", 0.3333, 0.1667, 0.1952], ["Ga", 0.5, 0.5, 0.1952], ["Ga", 0.6667, 0.8333, 0.1952], ["Ga", 0.5, 0.0, 0.1952], ["Ga", 0.6667, 0.3333, 0.1952], ["Ga", 0.8333, 0.6667, 0.1952], ["Ga", 0.8333, 0.1667, 0.1952], ["N", 0.1667, 0.6667, 0.2072], ["N", 0.3333, 1.0, 0.2072], ["N", 0.1667, 0.1667, 0.2072], ["N", 0.3333, 0.5, 0.2072], ["N", 0.5, 0.8333, 0.2072], ["N", 0.5, 0.3333, 0.2072], ["N", 0.6667, 0.6667, 0.2072], ["N", 0.8333, 1.0, 0.2072], ["N", 0.6667, 0.1667, 0.2072], ["N", 0.8333, 0.5, 0.2072], ["N", 0.0, 0.8333, 0.2072], ["N", 1.0, 0.3333, 0.2072], ["H", 0.3333, 1.0, 0.2264], ["H", 0.1667, 0.1667, 0.2264], ["H", 0.3333, 0.5, 0.2264], ["H", 0.5, 0.8333, 0.2264], ["H", 0.6667, 0.6667, 0.2264], ["H", 0.6667, 0.1667, 0.2264], ["H", 0.8333, 0.5, 0.2264], ["H", 0.0, 0.8333, 0.2264], ["H", 1.0, 0.3333, 0.2264], ["O", 0.8138, 0.1014, 0.769], ["O", 0.9718, 0.4859, 0.5633], ["Sr", 0.7659, 0.8716, 0.7632], ["O", 0.7092, 0.5058, 0.6815], ["O", 0.0929, 0.6748, 0.6079], ["Sr", 0.7261, 0.2791, 0.6737], ["Sr", 0.2605, 0.265, 0.71], ["Sr", 0.8509, 0.8054, 0.9395], ["O", 0.7357, 0.8436, 0.7194], ["O", 0.3636, 0.8482, 0.6523], ["Sr", 0.1631, 0.484, 0.942], ["O", 0.5461, 0.8209, 0.6043], ["O", 0.186, 0.9829, 0.8524], ["O", 0.0234, 0.5825, 0.9241], ["Sr", 0.7906, 0.3027, 0.6006], ["Sr", 0.8207, 0.5786, 0.7746], ["Mg", 0.7927, 0.5947, 0.8499], ["Mg", 0.4756, 0.1483, 0.5759], ["Sr", 0.1498, 0.9956, 0.757], ["O", 0.3294, 0.1768, 0.5624], ["O", 0.2723, 0.2907, 0.6627], ["O", 0.9195, 0.6723, 0.9671], ["O", 0.0886, 0.8979, 0.9117], ["O", 0.4056, 0.6157, 0.9196], ["O", 0.6693, 0.8202, 0.5605], ["O", 0.1881, 0.4816, 0.6351], ["Mg", 0.0031, 0.6666, 0.5762], ["O", 0.4656, 0.1446, 0.6657], ["Sr", 0.5469, 0.2389, 0.7394], ["O", 0.4359, 0.4748, 0.6105], ["Sr", 0.503, 0.5699, 0.8303], ["O", 0.7896, 0.3937, 0.7428], ["Sr", 0.4457, 0.685, 0.6407], ["Sr", 0.9706, 0.8994, 0.7045], ["Mg", 0.4972, 0.6691, 0.5778], ["O", 0.2514, 0.356, 0.9663], ["Sr", 0.4074, 0.9576, 0.6939], ["O", 0.3096, 0.703, 0.9667], ["O", 0.8892, 0.8479, 0.6102], ["Sr", 0.1499, 0.994, 0.5931], ["O", 0.8433, 0.6769, 0.5618], ["Mg", 0.8622, 0.8011, 0.8149], ["Sr", 0.3687, 0.3778, 0.7703], ["Sr", 0.6432, 0.7167, 0.8876], ["Mg", 0.8414, 0.8411, 0.5753], ["Mg", 0.0418, 0.7073, 0.8971], ["O", 0.9209, 0.0541, 0.6775], ["Sr", 0.8282, 0.685, 0.6459], ["O", 0.7063, 0.1425, 0.6374], ["O", 0.9028, 0.645, 0.8168], ["Sr", 0.7854, 0.9744, 0.6312], ["O", 0.9465, 0.7597, 0.7429], ["O", 0.9967, 0.0038, 0.5606], ["Sr", 0.1799, 0.1587, 0.9371], ["Sr", 0.5264, 0.1619, 0.9404], ["O", 0.1621, 0.8353, 0.5621], ["Sr", 0.2134, 0.0388, 0.6601], ["O", 0.9692, 0.0307, 0.9639], ["O", 0.3038, 0.0816, 0.9651], ["Mg", 0.6504, 0.9659, 0.5782], ["O", 0.2916, 0.3512, 0.8134], ["O", 0.703, 0.5815, 0.9186], ["O", 0.598, 0.4791, 0.8638], ["Sr", 0.5238, 0.3678, 0.6491], ["Mg", 0.4979, 0.0434, 0.6381], ["Sr", 0.1174, 0.7374, 0.841], ["Mg", 0.626, 0.4092, 0.8981], ["Sr", 0.0395, 0.2888, 0.6638], ["O", 0.3776, 0.1635, 0.7739], ["O", 0.3336, 0.6642, 0.5632], ["O", 0.1381, 0.2247, 0.7501], ["O", 0.6264, 0.7637, 0.9635], ["O", 0.6799, 0.6804, 0.7936], ["O", 0.6468, 0.3137, 0.5646], ["Sr", 0.3257, 0.4156, 0.8873], ["Sr", 0.6046, 0.614, 0.7039], ["O", 0.5875, 0.0095, 0.9659], ["O", 0.7327, 0.4533, 0.6248], ["O", 0.4748, 0.4079, 0.7297], ["O", 0.5151, 0.0061, 0.5623], ["O", 0.9329, 0.3929, 0.9672], ["Sr", 0.2695, 0.1279, 0.8169], ["Sr", 0.3314, 0.8359, 0.5926], ["Sr", 0.8241, 0.1065, 0.9366], ["O", 0.6499, 0.7784, 0.6655], ["O", 0.2398, 0.0411, 0.7097], ["O", 0.6485, 0.3788, 0.9653], ["Mg", 0.7244, 0.9463, 0.6909], ["O", 0.156, 0.3295, 0.5606], ["Sr", 0.3189, 0.0002, 0.8889], ["O", 0.9747, 0.42, 0.688], ["Mg", 0.8387, 0.4837, 0.9448], ["O", 0.4166, 0.8953, 0.9198], ["O", 0.0332, 0.7884, 0.6719], ["O", 0.1582, 0.2137, 0.6049], ["Mg", 0.0148, 0.1642, 0.5784], ["O", 0.7293, 0.3128, 0.9137], ["O", 0.2192, 0.7576, 0.8803], ["Mg", 0.4834, 0.8065, 0.9459], ["Sr", 0.1497, 0.4956, 0.5895], ["Sr", 0.656, 0.5074, 0.5873], ["O", 0.4016, 0.072, 0.6092], ["Sr", 0.0192, 0.1952, 0.7901], ["Mg", 0.2628, 0.3582, 0.6289], ["Sr", 0.8625, 0.2213, 0.7319], ["O", 0.6532, 0.0786, 0.7036], ["O", 0.4192, 0.2823, 0.9118], ["O", 0.8061, 0.7856, 0.8506], ["Mg", 0.3636, 0.7295, 0.8942], ["Sr", 0.9101, 0.5683, 0.7106], ["Sr", 0.9375, 0.3988, 0.891], ["Sr", 0.9822, 0.973, 0.8764], ["Mg", 0.3206, 0.3355, 0.5781], ["O", 0.0081, 0.9751, 0.7964], ["Sr", 0.119, 0.6474, 0.6512], ["Sr", 0.5113, 0.5017, 0.9465], ["O", 0.4214, 0.6446, 0.8661], ["Sr", 0.185, 0.8131, 0.947], ["O", 0.9305, 0.5862, 0.87], ["O", 0.8306, 0.1149, 0.5883], ["O", 0.4798, 0.501, 0.5606], ["O", 0.0882, 0.2955, 0.9085], ["O", 0.8073, 0.9403, 0.9078]]}, "structure_after_r2scan": {"lattice_angstrom": [[9.567, 5.524, 0.0], [-9.567, 5.524, 0.0], [0.0, 0.0, 53.224]], "sites_fractional": [["Ga", 0.9941, 0.4997, 0.5287], ["Ga", 0.1675, 0.8373, 0.5276], ["Ga", 0.003, 0.0019, 0.5272], ["Ga", 0.1656, 0.3351, 0.527], ["Ga", 0.3291, 0.6654, 0.5286], ["Ga", 0.3303, 0.1694, 0.528], ["Ga", 0.4958, 0.4994, 0.527], ["Ga", 0.6628, 0.828, 0.5264], ["Ga", 0.4991, 0.9982, 0.5271], ["Ga", 0.6654, 0.3356, 0.5298], ["Ga", 0.8332, 0.6681, 0.5269], ["Ga", 0.8318, 0.1672, 0.5208], ["N", 0.1632, 0.6659, 0.5159], ["N", 0.3351, 0.0039, 0.5155], ["N", 0.1656, 0.1685, 0.5148], ["N", 0.3301, 0.5012, 0.5148], ["N", 0.4976, 0.8316, 0.5152], ["N", 0.4997, 0.3335, 0.5156], ["N", 0.6652, 0.6645, 0.5147], ["N", 0.8315, 0.9988, 0.5151], ["N", 0.6653, 0.1692, 0.5153], ["N", 0.8289, 0.4987, 0.5155], ["N", 0.9996, 0.8352, 0.5147], ["N", 0.9983, 0.3356, 0.5151], ["Ga", 0.1665, 0.6667, 0.4792], ["Ga", 0.333, 0.0006, 0.4788], ["Ga", 0.1672, 0.167, 0.4785], ["Ga", 0.3334, 0.5009, 0.4786], ["Ga", 0.4989, 0.8325, 0.4786], ["Ga", 0.5001, 0.3334, 0.4791], ["Ga", 0.6665, 0.6656, 0.4783], ["Ga", 0.8334, 0.9981, 0.4778], ["Ga", 0.6644, 0.1675, 0.4781], ["Ga", 0.8324, 0.4995, 0.479], ["Ga", 0.0002, 0.8332, 0.4785], ["Ga", 0.002, 0.336, 0.4779], ["N", 0.0, 0.5, 0.4663], ["N", 0.1667, 0.8333, 0.4663], ["N", 0.0, 0.0, 0.4663], ["N", 0.1667, 0.3333, 0.4663], ["N", 0.3333, 0.6667, 0.4663], ["N", 0.3333, 0.1667, 0.4663], ["N", 0.5, 0.5, 0.4663], ["N", 0.6667, 0.8333, 0.4663], ["N", 0.5, 0.0, 0.4663], ["N", 0.6667, 0.3333, 0.4663], ["N", 0.8333, 0.6667, 0.4663], ["N", 0.8333, 0.1667, 0.4663], ["Ga", 0.0, 0.5, 0.4296], ["Ga", 0.1667, 0.8333, 0.4296], ["Ga", 0.0, 0.0, 0.4296], ["Ga", 0.1667, 0.3333, 0.4296], ["Ga", 0.3333, 0.6667, 0.4296], ["Ga", 0.3333, 0.1667, 0.4296], ["Ga", 0.5, 0.5, 0.4296], ["Ga", 0.6667, 0.8333, 0.4296], ["Ga", 0.5, 0.0, 0.4296], ["Ga", 0.6667, 0.3333, 0.4296], ["Ga", 0.8333, 0.6667, 0.4296], ["Ga", 0.8333, 0.1667, 0.4296], ["N", 0.1667, 0.6667, 0.4175], ["N", 0.3333, 1.0, 0.4175], ["N", 0.1667, 0.1667, 0.4175], ["N", 0.3333, 0.5, 0.4175], ["N", 0.5, 0.8333, 0.4175], ["N", 0.5, 0.3333, 0.4175], ["N", 0.6667, 0.6667, 0.4175], ["N", 0.8333, 1.0, 0.4175], ["N", 0.6667, 0.1667, 0.4175], ["N", 0.8333, 0.5, 0.4175], ["N", 0.0, 0.8333, 0.4175], ["N", 1.0, 0.3333, 0.4175], ["Ga", 0.1667, 0.6667, 0.3808], ["Ga", 0.3333, 1.0, 0.3808], ["Ga", 0.1667, 0.1667, 0.3808], ["Ga", 0.3333, 0.5, 0.3808], ["Ga", 0.5, 0.8333, 0.3808], ["Ga", 0.5, 0.3333, 0.3808], ["Ga", 0.6667, 0.6667, 0.3808], ["Ga", 0.8333, 1.0, 0.3808], ["Ga", 0.6667, 0.1667, 0.3808], ["Ga", 0.8333, 0.5, 0.3808], ["Ga", 0.0, 0.8333, 0.3808], ["Ga", 1.0, 0.3333, 0.3808], ["N", 0.0, 0.5, 0.3687], ["N", 0.1667, 0.8333, 0.3687], ["N", 0.0, 0.0, 0.3687], ["N", 0.1667, 0.3333, 0.3687], ["N", 0.3333, 0.6667, 0.3687], ["N", 0.3333, 0.1667, 0.3687], ["N", 0.5, 0.5, 0.3687], ["N", 0.6667, 0.8333, 0.3687], ["N", 0.5, 0.0, 0.3687], ["N", 0.6667, 0.3333, 0.3687], ["N", 0.8333, 0.6667, 0.3687], ["N", 0.8333, 0.1667, 0.3687], ["Ga", 0.0, 0.5, 0.332], ["Ga", 0.1667, 0.8333, 0.332], ["Ga", 0.0, 0.0, 0.332], ["Ga", 0.1667, 0.3333, 0.332], ["Ga", 0.3333, 0.6667, 0.332], ["Ga", 0.3333, 0.1667, 0.332], ["Ga", 0.5, 0.5, 0.332], ["Ga", 0.6667, 0.8333, 0.332], ["Ga", 0.5, 0.0, 0.332], ["Ga", 0.6667, 0.3333, 0.332], ["Ga", 0.8333, 0.6667, 0.332], ["Ga", 0.8333, 0.1667, 0.332], ["N", 0.1667, 0.6667, 0.3199], ["N", 0.3333, 1.0, 0.3199], ["N", 0.1667, 0.1667, 0.3199], ["N", 0.3333, 0.5, 0.3199], ["N", 0.5, 0.8333, 0.3199], ["N", 0.5, 0.3333, 0.3199], ["N", 0.6667, 0.6667, 0.3199], ["N", 0.8333, 1.0, 0.3199], ["N", 0.6667, 0.1667, 0.3199], ["N", 0.8333, 0.5, 0.3199], ["N", 0.0, 0.8333, 0.3199], ["N", 1.0, 0.3333, 0.3199], ["H", 0.3333, 1.0, 0.3008], ["H", 0.1667, 0.1667, 0.3008], ["H", 0.3333, 0.5, 0.3008], ["H", 0.5, 0.8333, 0.3008], ["H", 0.6667, 0.6667, 0.3008], ["H", 0.6667, 0.1667, 0.3008], ["H", 0.8333, 0.5, 0.3008], ["H", 0.0, 0.8333, 0.3008], ["H", 1.0, 0.3333, 0.3008], ["Ga", 0.9881, 0.4831, 0.9979], ["Ga", 0.1654, 0.8311, 0.0073], ["Ga", 0.9972, 0.0088, 0.9974], ["Ga", 0.1812, 0.334, 0.9981], ["Ga", 0.3318, 0.6742, 0.9994], ["Ga", 0.3276, 0.1519, 0.9973], ["Ga", 0.5003, 0.4983, 0.0074], ["Ga", 0.66, 0.8239, 0.9966], ["Ga", 0.5159, 1.0, 0.9976], ["Ga", 0.6669, 0.3429, 0.9979], ["Ga", 0.8476, 0.665, 0.9983], ["Ga", 0.8345, 0.1696, 0.0039], ["N", 0.1558, 0.6567, 0.0121], ["N", 0.3421, 0.9943, 0.0119], ["N", 0.169, 0.1635, 0.0114], ["N", 0.3364, 0.5081, 0.0126], ["N", 0.5027, 0.8317, 0.0121], ["N", 0.4915, 0.3246, 0.0118], ["N", 0.6752, 0.6645, 0.0112], ["N", 0.8249, 0.995, 0.0112], ["N", 0.6695, 0.1757, 0.0117], ["N", 0.8341, 0.4974, 0.0127], ["N", 0.0018, 0.8424, 0.012], ["N", 0.0099, 0.3291, 0.0121], ["Ga", 0.1648, 0.6628, 0.049], ["Ga", 0.3371, 0.0016, 0.0488], ["Ga", 0.1669, 0.1661, 0.0478], ["Ga", 0.3314, 0.5009, 0.0492], ["Ga", 0.5009, 0.8336, 0.0481], ["Ga", 0.4989, 0.3296, 0.0488], ["Ga", 0.6704, 0.6693, 0.0485], ["Ga", 0.8319, 0.9982, 0.0482], ["Ga", 0.6661, 0.1681, 0.0485], ["Ga", 0.8335, 0.4995, 0.0484], ["Ga", 0.998, 0.835, 0.0489], ["Ga", 0.0025, 0.3338, 0.0487], ["N", 0.0, 0.5, 0.0608], ["N", 0.1667, 0.8333, 0.0608], ["N", 0.0, 0.0, 0.0608], ["N", 0.1667, 0.3333, 0.0608], ["N", 0.3333, 0.6667, 0.0608], ["N", 0.3333, 0.1667, 0.0608], ["N", 0.5, 0.5, 0.0608], ["N", 0.6667, 0.8333, 0.0608], ["N", 0.5, 0.0, 0.0608], ["N", 0.6667, 0.3333, 0.0608], ["N", 0.8333, 0.6667, 0.0608], ["N", 0.8333, 0.1667, 0.0608], ["Ga", 0.0, 0.5, 0.0976], ["Ga", 0.1667, 0.8333, 0.0976], ["Ga", 0.0, 0.0, 0.0976], ["Ga", 0.1667, 0.3333, 0.0976], ["Ga", 0.3333, 0.6667, 0.0976], ["Ga", 0.3333, 0.1667, 0.0976], ["Ga", 0.5, 0.5, 0.0976], ["Ga", 0.6667, 0.8333, 0.0976], ["Ga", 0.5, 0.0, 0.0976], ["Ga", 0.6667, 0.3333, 0.0976], ["Ga", 0.8333, 0.6667, 0.0976], ["Ga", 0.8333, 0.1667, 0.0976], ["N", 0.1667, 0.6667, 0.1096], ["N", 0.3333, 1.0, 0.1096], ["N", 0.1667, 0.1667, 0.1096], ["N", 0.3333, 0.5, 0.1096], ["N", 0.5, 0.8333, 0.1096], ["N", 0.5, 0.3333, 0.1096], ["N", 0.6667, 0.6667, 0.1096], ["N", 0.8333, 1.0, 0.1096], ["N", 0.6667, 0.1667, 0.1096], ["N", 0.8333, 0.5, 0.1096], ["N", 0.0, 0.8333, 0.1096], ["N", 1.0, 0.3333, 0.1096], ["Ga", 0.1667, 0.6667, 0.1464], ["Ga", 0.3333, 1.0, 0.1464], ["Ga", 0.1667, 0.1667, 0.1464], ["Ga", 0.3333, 0.5, 0.1464], ["Ga", 0.5, 0.8333, 0.1464], ["Ga", 0.5, 0.3333, 0.1464], ["Ga", 0.6667, 0.6667, 0.1464], ["Ga", 0.8333, 1.0, 0.1464], ["Ga", 0.6667, 0.1667, 0.1464], ["Ga", 0.8333, 0.5, 0.1464], ["Ga", 0.0, 0.8333, 0.1464], ["Ga", 1.0, 0.3333, 0.1464], ["N", 0.0, 0.5, 0.1584], ["N", 0.1667, 0.8333, 0.1584], ["N", 0.0, 0.0, 0.1584], ["N", 0.1667, 0.3333, 0.1584], ["N", 0.3333, 0.6667, 0.1584], ["N", 0.3333, 0.1667, 0.1584], ["N", 0.5, 0.5, 0.1584], ["N", 0.6667, 0.8333, 0.1584], ["N", 0.5, 0.0, 0.1584], ["N", 0.6667, 0.3333, 0.1584], ["N", 0.8333, 0.6667, 0.1584], ["N", 0.8333, 0.1667, 0.1584], ["Ga", 0.0, 0.5, 0.1952], ["Ga", 0.1667, 0.8333, 0.1952], ["Ga", 0.0, 0.0, 0.1952], ["Ga", 0.1667, 0.3333, 0.1952], ["Ga", 0.3333, 0.6667, 0.1952], ["Ga", 0.3333, 0.1667, 0.1952], ["Ga", 0.5, 0.5, 0.1952], ["Ga", 0.6667, 0.8333, 0.1952], ["Ga", 0.5, 0.0, 0.1952], ["Ga", 0.6667, 0.3333, 0.1952], ["Ga", 0.8333, 0.6667, 0.1952], ["Ga", 0.8333, 0.1667, 0.1952], ["N", 0.1667, 0.6667, 0.2072], ["N", 0.3333, 1.0, 0.2072], ["N", 0.1667, 0.1667, 0.2072], ["N", 0.3333, 0.5, 0.2072], ["N", 0.5, 0.8333, 0.2072], ["N", 0.5, 0.3333, 0.2072], ["N", 0.6667, 0.6667, 0.2072], ["N", 0.8333, 1.0, 0.2072], ["N", 0.6667, 0.1667, 0.2072], ["N", 0.8333, 0.5, 0.2072], ["N", 0.0, 0.8333, 0.2072], ["N", 1.0, 0.3333, 0.2072], ["H", 0.3333, 1.0, 0.2264], ["H", 0.1667, 0.1667, 0.2264], ["H", 0.3333, 0.5, 0.2264], ["H", 0.5, 0.8333, 0.2264], ["H", 0.6667, 0.6667, 0.2264], ["H", 0.6667, 0.1667, 0.2264], ["H", 0.8333, 0.5, 0.2264], ["H", 0.0, 0.8333, 0.2264], ["H", 1.0, 0.3333, 0.2264], ["O", 0.7648, 0.0962, 0.7736], ["O", 0.9733, 0.4948, 0.5629], ["Sr", 0.7195, 0.874, 0.765], ["O", 0.6846, 0.5005, 0.6834], ["O", 0.1003, 0.6962, 0.6069], ["Sr", 0.6962, 0.2726, 0.6791], ["Sr", 0.1881, 0.2859, 0.7115], ["Sr", 0.8529, 0.8148, 0.9395], ["O", 0.7217, 0.8439, 0.7207], ["O", 0.3618, 0.8486, 0.653], ["Sr", 0.1661, 0.4945, 0.9419], ["O", 0.544, 0.824, 0.6051], ["O", 0.1814, 0.998, 0.8525], ["O", 0.0282, 0.5945, 0.9235], ["Sr", 0.7756, 0.2971, 0.6039], ["Sr", 0.7946, 0.5832, 0.7757], ["Mg", 0.7887, 0.607, 0.8507], ["Mg", 0.4799, 0.1543, 0.5747], ["Sr", 0.1126, 0.0132, 0.7589], ["O", 0.329, 0.1799, 0.5628], ["O", 0.2568, 0.3106, 0.6639], ["O", 0.9191, 0.678, 0.9669], ["O", 0.0903, 0.9094, 0.9115], ["O", 0.405, 0.6262, 0.9197], ["O", 0.6665, 0.8192, 0.5611], ["O", 0.1462, 0.4714, 0.6347], ["Mg", 0.0064, 0.6756, 0.5753], ["O", 0.4409, 0.1416, 0.667], ["Sr", 0.4794, 0.2583, 0.7368], ["O", 0.4133, 0.4876, 0.6101], ["Sr", 0.4923, 0.5776, 0.831], ["O", 0.7313, 0.3892, 0.7417], ["Sr", 0.4373, 0.6847, 0.6412], ["Sr", 0.9512, 0.8879, 0.7074], ["Mg", 0.4907, 0.6648, 0.5793], ["O", 0.2498, 0.3615, 0.9662], ["Sr", 0.3812, 0.9514, 0.6941], ["O", 0.3123, 0.7121, 0.9669], ["O", 0.878, 0.8416, 0.6112], ["Sr", 0.1529, 0.9961, 0.5942], ["O", 0.8435, 0.6808, 0.5617], ["Mg", 0.8473, 0.812, 0.8157], ["Sr", 0.3144, 0.3953, 0.7716], ["Sr", 0.642, 0.7301, 0.8882], ["Mg", 0.8399, 0.8425, 0.5759], ["Mg", 0.0453, 0.7203, 0.8966], ["O", 0.92, 0.0478, 0.6767], ["Sr", 0.8124, 0.6841, 0.6486], ["O", 0.7094, 0.1508, 0.6421], ["O", 0.8919, 0.6568, 0.8168], ["Sr", 0.7748, 0.9684, 0.6316], ["O", 0.9415, 0.7546, 0.7442], ["O", 0.9953, 0.0062, 0.5615], ["Sr", 0.1834, 0.166, 0.9369], ["Sr", 0.5303, 0.17, 0.9399], ["O", 0.1659, 0.8441, 0.5616], ["Sr", 0.1785, 0.0625, 0.6661], ["O", 0.973, 0.0384, 0.9643], ["O", 0.3078, 0.0896, 0.9648], ["Mg", 0.6498, 0.9665, 0.5784], ["O", 0.2658, 0.3695, 0.816], ["O", 0.7009, 0.594, 0.9185], ["O", 0.5941, 0.4905, 0.8644], ["Sr", 0.5027, 0.3655, 0.6498], ["Mg", 0.4916, 0.0479, 0.64], ["Sr", 0.111, 0.7542, 0.8403], ["Mg", 0.626, 0.4217, 0.8983], ["Sr", 0.9864, 0.2783, 0.6622], ["O", 0.3358, 0.189, 0.7738], ["O", 0.3338, 0.6679, 0.5632], ["O", 0.0836, 0.2357, 0.7534], ["O", 0.6263, 0.7679, 0.9637], ["O", 0.6645, 0.6926, 0.7951], ["O", 0.6507, 0.3214, 0.5647], ["Sr", 0.327, 0.428, 0.8874], ["Sr", 0.5787, 0.6148, 0.7044], ["O", 0.5884, 0.0156, 0.9658], ["O", 0.7184, 0.4554, 0.6264], ["O", 0.4097, 0.4295, 0.7297], ["O", 0.5187, 0.0102, 0.5616], ["O", 0.9383, 0.4025, 0.9666], ["Sr", 0.2454, 0.1465, 0.8174], ["Sr", 0.3377, 0.8453, 0.5918], ["Sr", 0.8393, 0.1275, 0.9362], ["O", 0.642, 0.7774, 0.6658], ["O", 0.2091, 0.0722, 0.7123], ["O", 0.6514, 0.3853, 0.9655], ["Mg", 0.7149, 0.946, 0.6912], ["O", 0.1516, 0.3299, 0.5612], ["Sr", 0.3203, 0.0148, 0.8879], ["O", 0.9415, 0.3826, 0.6961], ["Mg", 0.8421, 0.4919, 0.9448], ["O", 0.4146, 0.9046, 0.9198], ["O", 0.0219, 0.7825, 0.6749], ["O", 0.1561, 0.2112, 0.606], ["Mg", 0.0117, 0.1652, 0.5798], ["O", 0.7327, 0.3292, 0.9139], ["O", 0.2214, 0.7738, 0.879], ["Mg", 0.486, 0.8162, 0.9458], ["Sr", 0.145, 0.5011, 0.589], ["Sr", 0.6588, 0.5141, 0.5877], ["O", 0.4225, 0.0849, 0.6086], ["Sr", 0.9709, 0.1966, 0.7942], ["Mg", 0.2399, 0.363, 0.6298], ["Sr", 0.8121, 0.2174, 0.736], ["O", 0.6255, 0.0586, 0.7032], ["O", 0.4206, 0.2931, 0.9119], ["O", 0.8048, 0.7985, 0.852], ["Mg", 0.3614, 0.7413, 0.8941], ["Sr", 0.8905, 0.5616, 0.7125], ["Sr", 0.9391, 0.4124, 0.891], ["Sr", 0.9816, 0.9865, 0.8769], ["Mg", 0.3166, 0.338, 0.579], ["O", 0.9846, 0.9905, 0.7985], ["Sr", 0.1167, 0.6659, 0.6493], ["Sr", 0.5118, 0.5108, 0.9465], ["O", 0.4211, 0.6567, 0.8667], ["Sr", 0.1906, 0.8254, 0.9462], ["O", 0.9304, 0.5976, 0.8697], ["O", 0.8265, 0.1167, 0.5902], ["O", 0.4793, 0.5005, 0.5611], ["O", 0.0838, 0.302, 0.9089], ["O", 0.8101, 0.9531, 0.9086]]}, "definitions": "The barrier for holes is the channel's valence edge less the insulator's, and that for electrons is the insulator's conduction edge less the channel's. By our own rule, the glass's valence edge passes over one filled level for every 20 anions, which in oxides usually puts it 0.2 to 0.7 eV under the highest, and with nitrogen can put it further. Its conduction edge passes over up to as many empty levels that are spread over fewer than ten atoms.", "run_times": ["r²SCAN and HSE06 on the channel's crystal (4 atoms): 11 s on 16 vCPUs (Intel Xeon).", "melt, quench and vibrations of the glass with PET-MAD, 6 runs (108 atoms): 1,718 to 2,074 s each on 4 vCPUs (AMD EPYC).", "r²SCAN relaxation of the glass in the DFT code, 6 runs (108 atoms): 118 to 768 s each on 16 vCPUs (AMD EPYC, Intel Xeon).", "levels of the glass in the DFT code, once with HSE06 and twice with dielectric-dependent PBE0, 6 runs (108 atoms): 316 to 507 s each on 16 vCPUs (AMD EPYC, Intel Xeon).", "melt and quench of the insulator on the channel with PET-MAD, 10 runs (291 atoms): 641 to 1,839 s each on 16 vCPUs (AMD EPYC, Intel Xeon).", "r²SCAN relaxation of the stack in the DFT code, 10 runs (381 atoms): 611 to 1,734 s each on 16 vCPUs (AMD EPYC, Intel Xeon)."]}